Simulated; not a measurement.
{"formula": "C16H8Cl2Cu2N4O2", "space_group": "P-1", "property": "refractive index and optical absorption", "method": {"name": "r²SCAN+rVV10 by independent particles, moved to HSE06's gap, without excitons, local fields, phonons or spin–orbit coupling", "program": "dft", "known_error": "In our tests on 54 crystals with direct gaps over 1.2 eV, it missed the refractive index measured below the gap by 3% on average, while Abbe numbers were about a quarter too high, and absorption near the edge was often only half the measured."}, "notes": ["The onsets share the error of HSE06's gap. In our tests on 80 compounds of Cu or Ag, HSE06 missed the measured gap by 0.35 eV on average, and was usually too narrow.", "Coordinates of k are in the reciprocal axes of the conventional cell.", "The remaining notes are on the crystal's structure and ground state.", "r²SCAN binds monovalent Cu in halides too weakly against divalent Cu and the metal, by 0.3 to 0.5 eV for each Cu atom in our tests against measurement. So it makes the real CuCl, CuBr and CuI unstable, and halides with less Cu too stable.", "r²SCAN+rVV10 puts Cu's and Ag's filled d levels too high, so such a compound's gap is typically 0.6 to 1.1 eV too narrow, and can close."], "caution": "Some of these results are doubtful; see the notes after them.", "structure": {"cell": {"a": 3.638, "b": 9.026, "c": 10.893, "alpha": 77.35, "beta": 90.7, "gamma": 87.39}, "sites": [["Cu", "2i", 0.1448, 0.0665, 0.3527], ["C", "2i", 0.0159, 0.4991, 0.2262], ["C", "2i", 0.0565, 0.3025, 0.6566], ["C", "2i", 0.1021, 0.45, 0.6669], ["C", "2i", 0.1145, 0.7946, 0.2459], ["C", "2i", 0.178, 0.5959, 0.1301], ["C", "2i", 0.3443, 0.984, 0.1179], ["C", "2i", 0.3757, 0.8614, 0.0589], ["C", "2i", 0.4586, 0.1372, 0.0603], ["O", "2i", 0.4056, 0.2485, 0.108], ["N", "2i", 0.1894, 0.9435, 0.2319], ["N", "2i", 0.2271, 0.7414, 0.1413], ["H", "2i", 0.0222, 0.6166, 0.7818], ["H", "2i", 0.1506, 0.2589, 0.5768], ["H", "2i", 0.2356, 0.5286, 0.5934], ["H", "2i", 0.2743, 0.5674, 0.0444], ["Cl", "2i", 0.3544, 0.8259, 0.5786]], "relaxed_in": "r²SCAN+rVV10", "starting_structure": "a measured one from the Crystallography Open Database"}, "values": {"refractive_index_at_long_wavelengths": 2.45, "electronic_permittivity": 6.32, "refractive_index_at_589_nm": 1.73, "refractive_index_at_589_nm_by_polarisation": {"at 5° from c": 0.93, "at 19° from a": 1.73, "at 18° from b": 2.51}, "birefringence_at_long_wavelengths": 1.386, "birefringence_at_589_nm": 1.576, "abbe_number": null, "onset_of_direct_absorption_at_1_per_μm_eV": 1.02, "onset_above_band_gap_eV": 0.21, "onset_of_direct_absorption_at_10_per_μm_eV": 1.02, "direct_absorption_at_589_nm_per_μm": 7.3, "efficiency_of_an_ideal_solar_cell_0.5_μm_thick_by_direct_absorption_percent": 21.6}, "ground_state": {"method": "r²SCAN+rVV10", "program": "dft", "energy_above_hull_meV_per_atom": 234, "magnetic_order": "none"}, "notes_on_the_results": {"notes": ["Every transition is moved up by 0.55 eV, which makes the least direct gap 1.02 eV, as in HSE06. The band gap in HSE06 is 0.81 eV, and without phonons nothing is absorbed between the two.", "The transition across r²SCAN+rVV10's least direct gap, at a point near k = (−0.07, 0.53, 0.2), is weak: its Kane energy 2|p|²/m is 0.11 eV, as a mean over polarisations. The first transition at that point whose mean Kane energy is 1 eV or more lies 2.77 eV higher. But absorption is strong just above that gap, so the transition across the least direct gap doesn't describe the edge.", "Some polarisation reaches 1 per μm at 1.02 eV, and at 1.31 eV all of them do, a spread of 0.29 eV. The first polarisation lies at 28° from c and the last nearly perpendicular to the ac plane, 85° apart.", "Up to 8 eV, the mean ε₂, smoothed, has 8 peaks, of which the lowest in energy and the most prominent are 8.5 at 1.1 eV, 8.4 at 3.9 eV, 3.6 at 4.7 eV and 4.1 at 5.2 eV.", "Light of 589 nm lies above the direct gap, so the index there is the real part of a complex one, which we haven't tested and which can change fast with the wavelength. The mean index rises by 0.3349 from 656 to 486 nm, for an Abbe number of 2.1, which doesn't count, since the crystal absorbs at or near those wavelengths.", "The mean indices, the absorption, its onsets and the efficiency are from n and k averaged over the three principal polarisations, whose permittivities are the eigenvalues of the complex tensor. The electronic permittivity is the mean of those eigenvalues in the static limit, and so needn't be the mean index squared. At 589 nm the three polarisations have indices of 0.96, 1.71 and 2.50, and coefficients 4πk/λ of 18, 2.3 and 1.5 per μm. The principal polarisations aren't all linear here, so their indices differ from those of linear ones, which give the birefringence. The onsets that are given for single polarisations are for linear ones, which needn't be these. Where the polarisations differ much, a real film or powder can be far from their mean, depending on its grains' size and orientation. Strong transitions at lower photon energies push at least one polarisation's ε₁ near or below zero there. Local fields and those transitions' lifetimes would move and weaken that resonance, so the values at this wavelength are only rough.", "Sunlight (AM1.5G) offers 53.8 mA/cm² above the band gap of 0.81 eV, of which a film 500 nm thick on a mirror, with no reflection at its front, absorbs 44.8 by direct transitions. With only the radiative loss of a perfect absorber with that gap, a film's efficiency would be 21.6%. That is as uncertain as the absorption near the edge.", "The shift exceeds the gap that it corrects, so the strength of the absorption near the edge is uncertain. Local fields would lower the index and the absorption most for light polarised perpendicular to its chains.", "The remaining notes are on the crystal's structure and ground state.", "Its volume ends 5% smaller than in the measured structure from which it began. The calculation leaves out thermal and zero-point expansion."]}, "run_times": {"this_property": ["HSE06 single point with band energies (34 atoms, 48 k-points, bands at 5 k-points): 34 s on 32 vCPUs (AMD EPYC).", "HSE06 single point (34 atoms, 48 k-points): 1.8 min on 32 vCPUs (AMD EPYC).", "r²SCAN+rVV10 single point with independent-particle optics, 2 runs (34 atoms, 112 k-points): 31 s (1 k-point for the optics, 38 empty bands) and 11 min (84 empty bands) on 16 vCPUs (AMD EPYC).", "Together these used 4.2 vCPU-hours."]}}